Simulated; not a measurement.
{"formula": "TlHoF6", "space_group": "R-3", "property": "refractive index and optical absorption", "method": {"name": "r²SCAN by independent particles, moved to HSE06's gap, without excitons, local fields, phonons or spin–orbit coupling", "program": "our DFT code", "known_error": "We have no test with 4f electrons held in the core, and in our tests on 54 other crystals with direct gaps over 1.2 eV, it missed the refractive index measured below the gap by 3% on average."}, "notes": ["If p, d or f levels of Tl form a band edge, spin–orbit coupling mixes them, which can brighten a weak or forbidden transition, though not one that parity forbids. The 4f electrons of Ho are held in the core, so every transition from or to them is missing, and the real crystal can absorb light below these onsets.", "Spin–orbit coupling, which is left out, narrows the band gap by an estimated 0.06 eV, but hardly changes the least direct one.", "The onsets rest on HSE06's gap, which is too narrow in such halides, and leave out excitons, which lower a real edge and so take back part of that error. In our tests on five, that gap lay from 1.5 eV under the measured edge of absorption to 0.3 above it.", "The remaining notes are on the crystal's structure and ground state.", "Ho is calculated as trivalent, with its 4f electrons held in the core, so their moment and levels are left out. Its PAW file is pslibrary's, regenerated with an added f projector that was set by agreement with VASP.", "The gap in r²SCAN is usually too narrow, but the 4f levels that are left out, above all Pr's and Tb's, can really lie inside a wide gap, and make the real one narrower still.", "The ground state's values with spin–orbit coupling are our DFT code's without it, plus the changes that VASP finds in r²SCAN, since our DFT code can't add it with our PAW files that hold 4f electrons in the core."], "structure": {"cell": {"a": 5.934, "c": 14.96}, "sites": [["Tl", "3a", 0, 0, 0], ["Ho", "3b", 0, 0, 0.5], ["F", "18f", 0.0003, 0.4308, 0.2498]], "relaxed_in": "r²SCAN", "starting_structure": "a calculated one, made by putting other elements into a structure from the Materials Project or the Crystallography Open Database and relaxing it with the learned potential PET-OMat"}, "values": {"refractive_index_at_long_wavelengths": 1.44, "electronic_permittivity": 2.08, "refractive_index_at_589_nm": 1.45, "birefringence_at_long_wavelengths": 0.001, "birefringence_at_589_nm": 0.001, "abbe_number": 58, "onset_of_direct_absorption_at_1_per_μm_eV": 6.71, "onset_above_band_gap_eV": 0.6, "onset_of_direct_absorption_at_10_per_μm_eV": 6.89, "direct_absorption_at_589_nm_per_μm": 0, "efficiency_of_an_ideal_solar_cell_0.5_μm_thick_by_direct_absorption_percent": 0.0}, "ground_state": {"method": "r²SCAN", "program": "our DFT code", "energy_above_hull_meV_per_atom": 88, "magnetic_order_without_4f_moments": "none"}, "notes_on_the_results": {"notes": ["Every transition is moved up by 1.47 eV, which makes the least direct gap 6.50 eV, as in HSE06. The band gap in HSE06 is 6.10 eV, and without phonons nothing is absorbed between the two.", "The transition across r²SCAN's least direct gap, at Γ, is forbidden or nearly so: its Kane energy 2|p|²/m is under 0.01 eV. The first transition at that point whose mean Kane energy is 1 eV or more lies 0.44 eV higher.", "Up to 13 eV, the mean ε₂, smoothed by 0.1 eV, has peaks of 1.7 at 7.3 eV, 2.0 at 8.7 eV and 3.8 at 11.9 eV."]}, "run_times": {"this_property": ["Our DFT code, HSE06 single point with band energies (8 atoms, 50 k-points, bands at 4 k-points): 49 s on 16 vCPUs (Intel Xeon).", "Our DFT code, r²SCAN single point with independent-particle optics (8 atoms, 5×5×5 k-mesh, 69 bands, k·p interpolation between the k-points): 25 s on 4 vCPUs (Intel Xeon).", "Our DFT code, r²SCAN single point with independent-particle optics (8 atoms, 5×5×5 k-mesh, 1 k-point for the optics, 24 empty bands): 8 s on 4 vCPUs (Intel Xeon).", "Together these used 15 vCPU-minutes."]}}